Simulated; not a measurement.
{"formula": "C11H16Cl2N2O2Zn", "space_group": "P-1", "property": "orbital make-up of the electronic states", "method": {"name": "r²SCAN+rVV10, with Löwdin's projections of the states", "program": "our DFT code", "known_error": "In our tests on 61 crystals, our DFT code and VASP agreed within 0.05 eV on a centre and 1 point on a share nine times in ten, but another choice of orbitals often changes a share by 10 to 60% of itself, and typically moves a centre by 0.1 eV, or by 0.3 for an early metal's d and 0.7 for a metal's p."}, "notes": ["Our DFT code projects the states on free atoms' orbitals, made orthogonal by Löwdin's method, and our own script averages over energy, so counts and shares are approximate.", "A shell's centre is the mean energy of the middle 80% of its filled states, over all its element's atoms, and its marks are the means around their 10% and 90% points. Its count includes its share of the bonds, so a formally empty shell has one too.", "In our tests against measurement (in arXiv:1505.05245 and arXiv:2007.11150), r²SCAN put the d states of Zn and Cd 1.6 to 3.2 eV too high.", "Energies are from the valence-band top, and states are counted down to −12 eV, or −17 for Zn 3d. A shell may have gaps between its marks, so its centre is a mean and needn't be a level. Weight in a distant band can pull a mark far out, and the centre too.", "The shares of the highest filled and the lowest empty state are means over any states that are degenerate with them. Those within 0.3 eV can differ, since a flatter band nearby can outweigh that state.", "The rest of the states lies in shells that aren't named, such as most elements' outer s, or in no orbital, as between the atoms. Most metals' empty p shells aren't projected on, so their neighbours' counts and shares take in part of that weight.", "The remaining notes are on the crystal's structure and ground state.", "In a crystal of molecules, the gap in r²SCAN+rVV10 was typically 35 to 45% narrower than by G₀W₀ in our tests."], "caution": "Some of these results are doubtful; see the notes after them.", "values": {"filled_shells": {"N 2p": {"electrons_per_atom": 3.6, "centre_eV": -6.32, "lower_mark_eV": -10.2, "upper_mark_eV": -1.8}, "H 1s": {"electrons_per_atom": 0.6, "centre_eV": -6.04, "lower_mark_eV": -10.4, "upper_mark_eV": -3.1}, "Zn 3d": {"electrons_per_atom": 10.0, "centre_eV": -5.35, "lower_mark_eV": -6.1, "upper_mark_eV": -3.6}, "C 2p": {"electrons_per_atom": 2.8, "centre_eV": -5.4, "lower_mark_eV": -9.4, "upper_mark_eV": -1.7}, "O 2p": {"electrons_per_atom": 4.8, "centre_eV": -4.07, "lower_mark_eV": -8.3, "upper_mark_eV": -1.0}, "Cl 3p": {"electrons_per_atom": 5.7, "centre_eV": -1.79, "lower_mark_eV": -3.8, "upper_mark_eV": -1.1}}, "shares_within_0.3_eV_of_the_valence_band_top_percent": {"C 2p": 63, "O 2p": 24, "N 2p": 7, "Cl 3p": 4, "Zn 3d": 1, "H 1s": 1, "the rest": 1}, "shares_within_0.3_eV_of_the_conduction_band_bottom_percent": {"C 2p": 69, "N 2p": 21, "O 2p": 4, "H 1s": 2, "the rest": 4}, "shares_of_the_highest_filled_state_percent": {"C 2p": 57, "O 2p": 25, "N 2p": 10, "Cl 3p": 4, "Zn 3d": 1, "H 1s": 1, "the rest": 1}, "shares_of_the_lowest_empty_state_percent": {"C 2p": 72, "N 2p": 19, "O 2p": 3, "H 1s": 2, "the rest": 4}}, "structure": {"cell": {"a": 7.26, "b": 8.237, "c": 11.378, "alpha": 89.73, "beta": 93.17, "gamma": 108.71}, "sites": [["N", "2i", 0.1431, 0.3345, 0.3088], ["N", "2i", 0.1968, 0.7146, 0.8696], ["H", "2i", 0.0687, 0.8514, 0.6047], ["H", "2i", 0.031, 0.1247, 0.6038], ["H", "2i", 0.0631, 0.6358, 0.8943], ["H", "2i", 0.127, 0.6621, 0.634], ["H", "2i", 0.1036, 0.7033, 0.1467], ["H", "2i", 0.1089, 0.9257, 0.8202], ["H", "2i", 0.1194, 0.3787, 0.7305], ["H", "2i", 0.1422, 0.5277, 0.4206], ["H", "2i", 0.2712, 0.6395, 0.8321], ["H", "2i", 0.2558, 0.8979, 0.0055], ["H", "2i", 0.2862, 0.0582, 0.4884], ["H", "2i", 0.3233, 0.9161, 0.7573], ["H", "2i", 0.361, 0.5676, 0.0364], ["H", "2i", 0.4328, 0.7407, 0.139], ["H", "2i", 0.3753, 0.7537, 0.4867], ["H", "2i", 0.4641, 0.8662, 0.9461], ["Zn", "2i", 0.2832, 0.2325, 0.2004], ["C", "2i", 0.0607, 0.7521, 0.6703], ["C", "2i", 0.1763, 0.8405, 0.7796], ["C", "2i", 0.1816, 0.2075, 0.6095], ["C", "2i", 0.2301, 0.3513, 0.6813], ["C", "2i", 0.2301, 0.4763, 0.3651], ["C", "2i", 0.3181, 0.8022, 0.9751], ["C", "2i", 0.3226, 0.6754, 0.0704], ["C", "2i", 0.3231, 0.1681, 0.5474], ["C", "2i", 0.4231, 0.4639, 0.696], ["C", "2i", 0.4317, 0.5771, 0.3667], ["C", "2i", 0.5126, 0.2752, 0.5604], ["O", "2i", 0.1355, 0.6059, 0.117], ["O", "2i", 0.4595, 0.5981, 0.7654], ["Cl", "2i", 0.1944, 0.227, 0.0089], ["Cl", "2i", 0.2802, 0.9707, 0.2588]], "relaxed_in": "r²SCAN+rVV10", "starting_structure": "a measured one from the Crystallography Open Database"}, "ground_state": {"method": "r²SCAN+rVV10", "program": "our DFT code", "energy_above_hull_meV_per_atom": 166, "magnetic_order": "none"}, "notes_on_the_results": {"notes": ["What a shell has below the lowest energy that is counted, as in the 2s bands of N, O and F, is left out, so its count can be short. That limit may run through a band here, so the marks and centres of N 2p and H 1s may depend on it.", "The remaining notes are on the crystal's structure and ground state.", "Its volume ends 6% smaller than in the measured structure from which it began. The calculation leaves out thermal and zero-point expansion."]}, "run_times": {"this_property": ["Our DFT code, r²SCAN+rVV10 single point with density of states (68 atoms, 48 k-points, 280-point k-mesh for the density of states): 2.1 min on 16 vCPUs (AMD EPYC)."]}}